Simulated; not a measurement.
{"formula": "Cs3Rb2Cl3F2", "space_group": "I4/mmm", "property": "Bader charges", "method": {"name": "r²SCAN+rVV10, with Bader's analysis of the density", "program": "our DFT code", "known_error": "In our tests on over 100 crystals, our DFT code's and VASP's mean charges of an element differed by 0.01 e in the median, and by about 0.3 e at most, in perchlorates, where our DFT code's match a calculation with all the electrons."}, "notes": ["A Bader charge is not an oxidation state: in a salt it's usually smaller, and in an alloy it also counts how the atoms share the space.", "Our own script averages the atoms' charges, and gives any maximum of the density on a bond between two like atoms of a non-metal or metalloid to those atoms.", "The remaining notes are on the crystal's structure and ground state.", "The gap of a halide in r²SCAN+rVV10 is typically 25 to 35% too narrow, by our tests."], "values": {"mean_charges_e": {"Cs": 0.86, "Rb": 0.88, "Cl": -0.86, "F": -0.88}, "mean_basin_volumes_Å3": {"Cs": 40.8, "Rb": 27.3, "Cl": 43.0, "F": 17.3}}, "structure": {"cell": {"a": 5.037, "c": 27.771}, "sites": [["Cs", "2a", 0, 0, 0], ["Cs", "4e", 0, 0, 0.3787], ["Rb", "4d", 0, 0.5, 0.25], ["Cl", "2b", 0, 0, 0.5], ["Cl", "4e", 0, 0, 0.1332], ["F", "4e", 0, 0, 0.2802]], "relaxed_in": "r²SCAN+rVV10", "starting_structure": "a calculated one from the Alexandria database"}, "ground_state": {"method": "r²SCAN+rVV10", "program": "our DFT code", "energy_above_hull_meV_per_atom": 76, "magnetic_order": "none"}, "notes_on_the_results": {"notes": ["The basins leave out 3% of the cell, where the density is under 0.001 electrons per bohr³."]}, "run_times": {"this_property": ["Our DFT code, r²SCAN+rVV10 single point with Bader charges (10 atoms, 128 k-points): 39 s on 4 vCPUs (Intel Xeon)."]}}